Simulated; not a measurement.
{"formula": "Sc2MnCuC", "space_group": "P4/mmm", "property": "electric field gradients and quadrupole couplings", "method": {"name": "r²SCAN", "program": "dft", "known_error": "In our tests on 74 crystals, none a known magnet or with a U, 83 quadrupole couplings lay typically 10% from the measured ones, but small ones can be far off, and in four salts with nearly degenerate d orbitals Fe's Mössbauer splittings were mostly 1.6 to 3 times too large."}, "notes": ["The gradients are for atoms at rest. Vzz is the tensor's principal value of largest size. A coupling is the size of eQVzz/h, for the isotope's tabulated quadrupole moment Q (Stone, IAEA, INDC(NDS)-0833, 2021).", "The gradients are those of the magnetic state, whose order, uneven filling of the orbitals or slight distortion can give a site a gradient or an asymmetry that the structure's symmetry forbids. Where it makes a site's atoms differ, the largest is given. An NQR line leaves out the hyperfine field of that order, which would split it.", "The remaining notes are on the crystal's structure and ground state.", "r²SCAN can give a metal moments that are too large, or that the real one lacks, and can choose the wrong order."], "caution": "Some of these results are doubtful; see the notes after them.", "values": {"sites": {"Sc": {"Vzz_1e21_V_per_m2": -9.38, "asymmetry": 0.14, "isotope": "45Sc", "quadrupole_coupling_size_MHz": 49.9, "highest_NQR_line_MHz": 10.7}, "Mn": {"Vzz_1e21_V_per_m2": -17.6, "asymmetry": 0.0, "isotope": "55Mn", "quadrupole_coupling_size_MHz": 140, "highest_NQR_line_MHz": 42.1}, "Cu": {"Vzz_1e21_V_per_m2": 1.02, "asymmetry": 0.0, "Vzz_axis": "along c", "isotope": "63Cu", "quadrupole_coupling_size_MHz": 5.42, "highest_NQR_line_MHz": 2.71}, "C": {"Vzz_1e21_V_per_m2": -0.72, "asymmetry": 0.0}}}, "structure": {"cell": {"a": 4.495, "c": 3.843}, "sites": [["Sc", "2e", 0, 0.5, 0.5], ["Mn", "1a", 0, 0, 0], ["Cu", "1c", 0.5, 0.5, 0], ["C", "1b", 0, 0, 0.5]], "relaxed_in": "r²SCAN", "starting_structure": "a calculated one from the Alexandria database"}, "ground_state": {"method": "r²SCAN", "program": "dft", "energy_above_hull_meV_per_atom": 36, "magnetic_order": "antiferromagnetic"}, "notes_on_the_results": {"notes": ["By Löwdin's projections, Cu's d orbitals hold 9.72 electrons, and dxy + dx²−y² − (dxz + dyz)/2 − dz² is 0.00, with z along the axis of Vzz. These counts move charge from anions to cations, so they compare only between sites with like neighbours, and to about 0.03 electron. A positive imbalance makes Vzz more positive, but uneven p orbitals, which aren't counted, often outweigh it.", "At Sc, Mn and C, a coarser mesh of k-points may change the gradient by up to a quarter, or by 0.04 × 10²¹ V/m² where it is small."]}, "run_times": {"this_property": ["r²SCAN single point with electric field gradients, 2 runs (10 atoms, spin-polarised): 24 s (1,210 k-points) and 45 s (2,592 k-points) on 16 vCPUs (AMD EPYC).", "r²SCAN single point (10 atoms, 576 k-points, spin-polarised): 52 s on 4 vCPUs (AMD EPYC).", "Together these used 22 vCPU-minutes."]}}